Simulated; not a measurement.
{"formula": "CrRh3", "space_group": "Pm-3m", "property": "surface energy and work function", "of": {"face": "(1 0 0)", "terminations": ["2 Rh, with CrRh at 1.89 Å beneath it as cut", "CrRh, with 2 Rh at 1.89 Å beneath it as cut"]}, "method": {"name": "r²SCAN on a slab", "program": "dft", "known_error": "In our r²SCAN tests on four faces of Fe and Ni, work functions were 0.25 to 1.0 eV too low, and Fe's mean surface energy matched measurement; other magnets' are untested."}, "notes": ["The slab was started in the crystal's magnetic order, and no other was tried at the face.", "The surface stress is rough: in our test on one face of a metal, it went from 0.8 to 1.9 N/m with the mesh and the thickness.", "The moments are sizes, for each element's outermost atoms, however deep those lie. Each is within a sphere whose radius is about 0.4 of its atom's shortest bond, so a change in that bond at the face changes the value by that alone.", "The cut breaks 27.9 Cr–Rh (2.68 Å) and 27.9 Rh–Rh (2.68 Å) bonds per nm², for the two new faces together.", "The slab's two sides differ, so its energy and stress are their means, and any pair of numbers is in the order of the terminations.", "The slab is bare and stoichiometric. A learned potential (PET-OMat) chose its cut and starting positions, from which r²SCAN relaxed it, with its middle held. A reconstruction may have been missed, and no other thickness was tried.", "The remaining notes are on the crystal's structure and ground state.", "r²SCAN can give a metal moments that are too large, or that the real one lacks, and can choose the wrong order."], "values": {"mean_surface_energy_J_per_m2": 2.56, "work_function_eV": [4.92, 4.72], "mean_tensile_surface_stress_averaged_over_directions_N_per_m": 2.1, "outer_atoms_move_out_from_slab_middle_A": [{"Rh": -0.1}, {"Cr": -0.05, "Rh": -0.02}], "moment_within_spheres_of_topmost_atoms_μB": [{"Cr": 2.57}, {"Cr": 3.34}], "their_moment_within_spheres_in_the_crystal_μB": [{"Cr": 2.85}, {"Cr": 2.85}]}, "structure": {"cell": {"a": 3.784}, "sites": [["Cr", "1a", 0, 0, 0], ["Rh", "3c", 0, 0.5, 0.5]], "relaxed_in": "r²SCAN", "starting_structure": "a calculated one from the Materials Project", "slab": {"atoms": 24, "thickness_A": 11.4, "surface_cell": {"a": 5.35, "b": 5.35, "gamma": 90.0}}}, "ground_state": {"method": "r²SCAN", "program": "dft", "energy_above_hull_meV_per_atom": 0, "magnetic_order": "antiferromagnetic"}, "notes_on_the_results": {"notes": ["The remaining notes are on the crystal's structure and ground state.", "An estimate puts this formula's other structure higher. It rests on a stored DFT result in the DFT code's r²SCAN."]}, "run_times": {"this_property": ["The learned potential PET-OMat, screening and relaxations of candidate slabs, 3 runs (at most 96 atoms): from 19 s (1 face) to 36 s (8 faces) on 16 vCPUs, summing to 77 s.", "r²SCAN relaxation in a fixed cell, 4 runs (spin-polarised, cell with vacuum): from 3.5 min (24 atoms, 49 k-points, 5 steps) to 8.8 min (32 atoms, 35 k-points, 4 steps) on 16 vCPUs, summing to 24 min.", "r²SCAN single point, 5 runs (spin-polarised): from 2.5 min (24 atoms, 121 k-points, cell with vacuum) to 10 min (32 atoms, 88 k-points, cell with vacuum) on 16 vCPUs, summing to 28 min.", "r²SCAN single point, 2 runs (8 atoms, spin-polarised): 3.2 min (1,815 k-points) and 13 min (2,178 k-points) on 4 vCPUs (Intel Xeon).", "Together these used 15 vCPU-hours.", "These runs were for 4 cuts of its faces together."]}}